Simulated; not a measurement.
{"material": "SrVO₃ on Si(001)", "family": "metallic compounds on silicon and germanium", "design": {"semiconductor": "Si", "face": "(001)", "contact": "SrVO3"}, "name": "SrVO₃ on Si(001)", "semiconductor": "Si", "semiconductor_face": "(001)", "contact": "SrVO3", "contact_structure": "relaxed from COD 1512117", "contact_space_group": "Pm-3m", "spin": "none, so any magnetic order is left out", "terminating_element": null, "segregated_element": null, "method": "Periodic cells of alternating semiconductor and contact, each with two interfaces and its own orientation of the contact, which takes the strain. The learned potential PET-MAD chose each cell's endings and arrangement. Our DFT code then relaxed all but the semiconductor's middle in r²SCAN (PAW, 480 eV). A barrier joins r²SCAN's Fermi level to the bulk's HSE06 band edges through the electrostatic potential in that middle, with spin–orbit coupling in the valence edge. It and the interface energy are means of the cell's two interfaces. The interface energy is against the bulk semiconductor and the strained contact, whose strain energy is the learned potential's, at the chemical potentials given, which are in the middle of any range that is left free, and against the pure element for any added atoms. That with no reservoir has each cell at the potentials that favour it least, of those that the two crystals allow. A relaxation has settled once its forces are under 0.12 eV/Å and the next step promises under 0.03 eV, or once they are under 0.35 eV/Å and two steps have gained under 0.03 eV.", "check_against_measurements": {"summary": "This method failed its comparison with measurements on such contacts. Against published barriers of 12 compound contacts on Si and Ge, half of them sputtered nitrides and most with one reading, it was 0.30 eV off (root mean square). The difference between two contacts was 0.36 eV off, which is worse than the 0.26 eV of predicting none, and had the right sign in only 7 of 18 pairs that differ by 0.2 eV or more. Three of the nitrides, including the worst miss, had an amorphous layer at the interface, which the calculation lacks, but it fails without them too. SiGe and interface energies are unchecked. So these values are this method's, and aren't known to be a real contact's.", "properties": {}}, "notes": ["every interface is clean and at 0 K; the search lets the outer 3 to 4 Å of each crystal mix, which for a reactive metal can take up most or all of the contact, as that may be only 11 Å thick", "the search is short and can miss the lowest arrangement, and the barriers have no image lowering or band bending", "the k-mesh is shifted to leave out the zone's centre, so states at a band's very edge aren't sampled; a negative barrier means that the Fermi level lies in the band, and its size is rough", "VASP supplied the band edges' small steps from the k-mesh to the true extrema, and the spin–orbit shift"], "caution": "Some of these results are doubtful; see the notes after them.", "electron_barrier_eV": 0.4, "hole_barrier_eV": 0.72, "hse06_band_gap_eV": 1.12, "interface_energy_J_per_m2": -1.84, "interface_energy_with_no_reservoir_J_per_m2": 3.12, "values_are": "means over the cells", "cells_without_a_result": 0, "barrier_standard_error_eV": 0.12, "barrier_standard_error_is": "from the difference between a cell's two interfaces", "chemical_potentials_against_the_elements_eV": {"Si": 0.0, "Sr": -5.05, "V": -5.05, "O": -1.68}, "cells": [{"contact_face": "(100)", "contact_strains_percent": [0.5, 0.5], "area_angstrom2": 74.0, "formula": "O54Si95Sr15V12", "electron_barrier_eV": 0.45, "hole_barrier_eV": 0.67, "interface_energy_J_per_m2": -1.96, "rough_electron_barriers_at_the_semiconductors_upper_and_lower_faces_from_the_field_in_its_middle_eV": [0.68, 0.21], "k_mesh": [4, 4, 1], "largest_force_eV_per_angstrom": 0.091, "relaxation_settled": true, "thickest_mixed_layer_angstrom": 2.3, "contact_atoms": 81, "contact_atoms_over_3.6_angstrom_from_the_semiconductors": 50, "structure_from_the_learned_potential": {"lattice_angstrom": [[3.846, 7.693, 0.0], [-7.693, 3.846, 0.0], [-2.623, 0.838, 39.369]], "species": ["O", "O", "O", "O", "O", "Sr", "Sr", "Sr", "Sr", "Sr", "O", "O", "O", "O", "O", "O", "Si", "O", "Si", "Si", "Si", "Si", "Si", "Si", "Si", "O", "Si", "Si", "Si", "Si", "Si", "Si", "Si", "Si", "Si", "Si", "Si", "Si", "Si", "Si", "Si", "Si", "Si", "Si", "Si", "Si", "Si", "Si", "Si", "Si", "Si", "Si", "Si", "Si", "Si", "Si", "Si", "Si", "Si", "Si", "Si", "Si", "Si", "Si", "Si", "Si", "Si", "Si", "Si", "Si", "Si", "Si", "Si", "Si", "Si", "Si", "Si", "Si", "Si", "Si", "Si", "Si", "Si", "Si", "Si", "Si", "Si", "Si", "Si", "Si", "Si", "Si", "Si", "Si", "Si", "Si", "Si", "Si", "Si", "Si", "Si", "Si", "Si", "Si", "Si", "Si", "Si", "O", "Si", "O", "Si", "Si", "Si", "Si", "O", "O", "O", "O", "O", "O", "O", "Si", "V", "V", "O", "O", "O", "O", "Sr", "Sr", "Sr", "O", "Sr", "Sr", "O", "O", "O", "O", "O", "O", "O", "V", "V", "V", "V", "V", "O", "O", "O", "O", "O", "O", "O", "O", "O", "O", "Sr", "Sr", "Sr", "Sr", "Sr", "O", "O", "O", "O", "O", "V", "V", "V", "V", "V", "O", "O", "O", "O", "O"], "cartesian_positions_angstrom": [[-5.214, 7.249, -15.246], [0.579, 5.912, -15.261], [-2.69, 3.793, -15.119], [-1.888, 9.381, -15.171], [-0.311, 0.81, -15.176], [-4.553, 9.734, -15.173], [-0.059, 3.434, -14.917], [-5.291, 4.372, -14.951], [0.841, 8.865, -15.03], [-2.028, 6.657, -14.791], [-3.931, 5.902, -13.441], [-0.208, 7.514, -13.209], [-1.157, 3.223, -12.733], [1.394, 3.145, -12.627], [-4.052, 8.423, -12.528], [2.328, 6.864, -12.527], [-4.668, 6.853, -12.403], [-2.488, 10.613, -12.363], [0.707, 7.183, -11.948], [-3.997, 9.956, -11.902], [0.003, 3.194, -11.666], [-5.084, 3.199, -11.199], [0.27, 9.26, -10.608], [-4.5, 5.498, -10.499], [0.215, 5.386, -10.421], [-2.906, 5.447, -10.136], [-0.055, 1.431, -9.971], [-3.904, 10.449, -9.729], [-1.695, 5.684, -9.047], [-1.822, 9.75, -8.953], [-2.036, 1.918, -8.855], [1.841, 5.788, -8.763], [-5.884, 5.769, -8.682], [-1.901, 7.688, -7.679], [-1.89, 3.869, -7.521], [1.807, 7.722, -7.432], [1.951, 3.879, -7.425], [-5.69, 3.842, -7.398], [-0.093, 7.702, -6.119], [-3.776, 3.857, -6.091], [-3.778, 7.691, -6.163], [-7.713, 3.834, -6.135], [0.006, 3.843, -6.113], [0.0, 9.616, -4.76], [-3.846, 5.77, -4.76], [-3.846, 9.616, -4.76], [0.0, 1.923, -4.76], [0.0, 5.77, -4.76], [1.923, 5.77, -3.4], [-1.923, 1.923, -3.4], [-1.923, 5.77, -3.4], [-1.923, 9.616, -3.4], [-5.77, 5.77, -3.4], [1.923, 7.693, -2.04], [-1.923, 3.846, -2.04], [-1.923, 7.693, -2.04], [-5.77, 3.846, -2.04], [-5.77, 7.693, -2.04], [-3.846, 7.693, -0.68], [-7.693, 3.846, -0.68], [0.0, 3.846, -0.68], [0.0, 7.693, -0.68], [-3.846, 3.846, -0.68], [-3.846, 9.616, 0.68], [0.0, 1.923, 0.68], [0.0, 5.77, 0.68], [0.0, 9.616, 0.68], [-3.846, 5.77, 0.68], [-1.923, 5.77, 2.04], [-1.923, 9.616, 2.04], [-5.77, 5.77, 2.04], [1.923, 5.77, 2.04], [-1.923, 1.923, 2.04], [-1.923, 7.693, 3.4], [-5.77, 3.846, 3.4], [-5.77, 7.693, 3.4], [1.923, 7.693, 3.4], [-1.923, 3.846, 3.4], [0.0, 3.846, 4.76], [0.0, 7.693, 4.76], [-3.846, 3.846, 4.76], [-3.846, 7.693, 4.76], [-3.846, 11.539, 4.76], [-0.038, 5.757, 6.136], [0.027, 9.62, 6.118], [-3.865, 5.766, 6.128], [-3.844, 9.616, 6.104], [0.013, 1.933, 6.137], [-1.91, 9.624, 7.44], [1.917, 5.749, 7.444], [-5.763, 5.766, 7.526], [-1.902, 1.952, 7.504], [-1.973, 5.736, 7.522], [1.933, 7.675, 8.779], [-1.926, 7.719, 8.792], [-5.768, 3.805, 8.863], [-5.766, 7.72, 8.873], [-1.972, 3.83, 8.967], [0.014, 7.746, 10.04], [-3.868, 11.429, 10.162], [0.01, 3.928, 10.258], [-3.802, 7.771, 10.203], [-3.948, 3.788, 10.372], [-0.046, 1.85, 11.393], [0.159, 5.98, 11.514], [-3.824, 5.842, 11.486], [-3.653, 9.601, 11.717], [-2.066, 9.646, 12.291], [-4.4, 2.572, 12.429], [-3.112, 1.617, 12.679], [-1.827, 6.014, 12.754], [-5.848, 5.88, 12.711], [-1.548, 1.533, 13.134], [2.015, 6.166, 13.126], [2.451, 7.679, 13.648], [-4.372, 3.383, 13.874], [1.414, 3.414, 13.532], [-1.4, 5.045, 14.11], [-1.015, 2.445, 14.372], [1.306, 5.6, 14.501], [-3.296, 8.536, 14.814], [-4.997, 4.772, 14.506], [0.086, 4.093, 14.525], [-2.219, 7.272, 14.793], [-0.721, 7.981, 14.79], [-5.777, 4.408, 15.88], [-3.829, 5.797, 14.984], [0.14, 3.975, 16.268], [-0.353, 1.244, 16.566], [-4.869, 7.557, 16.552], [-2.558, 4.309, 16.624], [-2.083, 6.813, 16.616], [-1.791, 9.756, 16.557], [0.557, 6.77, 16.586], [-2.945, 1.696, 16.731], [-4.546, 10.251, 16.739], [-3.796, 5.864, 18.401], [1.641, 5.079, 18.469], [-0.668, 8.19, 18.526], [-6.789, 3.617, 18.548], [-1.374, 2.835, 18.481], [-5.302, 4.765, 18.671], [0.13, 3.962, 18.623], [-2.198, 7.039, 18.514], [-4.473, 10.124, 18.461], [-2.97, 1.63, 18.477], [-6.411, 6.237, 18.269], [-1.0, 5.444, 18.557], [-3.323, 8.57, 18.402], [2.019, 7.832, 18.611], [-4.187, 3.285, 18.427], [-5.306, 4.846, 20.402], [0.244, 3.823, 20.366], [-2.297, 7.061, 20.373], [-4.467, 10.052, 20.44], [-3.007, 1.748, 20.416], [-4.851, 7.486, 20.525], [0.54, 6.691, 20.43], [-1.815, 9.715, 20.478], [-0.32, 1.246, 20.489], [-2.598, 4.34, 20.459], [-3.772, 5.874, 22.365], [1.65, 5.128, 22.365], [-0.657, 8.19, 22.332], [-6.8, 3.605, 22.31], [-1.423, 2.822, 22.309], [-5.292, 4.765, 22.553], [0.103, 4.008, 22.473], [-2.173, 6.993, 22.397], [-4.486, 10.136, 22.439], [-2.95, 1.695, 22.396], [-6.452, 6.295, 22.501], [-1.009, 5.508, 22.028], [-3.314, 8.566, 22.46], [2.027, 7.825, 22.284], [-4.136, 3.214, 22.35]]}, "structure_relaxed_in_r2scan": {"lattice_angstrom": [[3.846, 7.693, 0.0], [-7.693, 3.846, 0.0], [-2.625, 0.789, 39.354]], "species": ["O", "O", "O", "O", "O", "Sr", "Sr", "Sr", "Sr", "Sr", "O", "O", "O", "O", "O", "O", "Si", "O", "Si", "Si", "Si", "Si", "Si", "Si", "Si", "O", "Si", "Si", "Si", "Si", "Si", "Si", "Si", "Si", "Si", "Si", "Si", "Si", "Si", "Si", "Si", "Si", "Si", "Si", "Si", "Si", "Si", "Si", "Si", "Si", "Si", "Si", "Si", "Si", "Si", "Si", "Si", "Si", "Si", "Si", "Si", "Si", "Si", "Si", "Si", "Si", "Si", "Si", "Si", "Si", "Si", "Si", "Si", "Si", "Si", "Si", "Si", "Si", "Si", "Si", "Si", "Si", "Si", "Si", "Si", "Si", "Si", "Si", "Si", "Si", "Si", "Si", "Si", "Si", "Si", "Si", "Si", "Si", "Si", "Si", "Si", "Si", "Si", "Si", "Si", "Si", "Si", "O", "Si", "O", "Si", "Si", "Si", "Si", "O", "O", "O", "O", "O", "O", "O", "Si", "V", "V", "O", "O", "O", "O", "Sr", "Sr", "Sr", "O", "Sr", "Sr", "O", "O", "O", "O", "O", "O", "O", "V", "V", "V", "V", "V", "O", "O", "O", "O", "O", "O", "O", "O", "O", "O", "Sr", "Sr", "Sr", "Sr", "Sr", "O", "O", "O", "O", "O", "V", "V", "V", "V", "V", "O", "O", "O", "O", "O"], "cartesian_positions_angstrom": [[-5.2, 7.299, -15.286], [0.548, 5.972, -15.274], [-2.689, 3.858, -15.135], [-1.895, 9.453, -15.19], [-0.341, 0.861, -15.193], [-4.574, 9.773, -15.211], [-0.049, 3.471, -14.953], [-5.312, 4.416, -15.015], [0.851, 8.908, -15.062], [-2.025, 6.742, -14.807], [-3.922, 5.946, -13.469], [-0.196, 7.57, -13.183], [-1.172, 3.179, -12.73], [1.39, 3.161, -12.656], [-4.065, 8.467, -12.533], [2.319, 6.906, -12.486], [-4.668, 6.888, -12.436], [-2.498, 10.657, -12.341], [0.693, 7.181, -11.925], [-4.007, 9.99, -11.887], [0.007, 3.155, -11.686], [-5.101, 3.25, -11.206], [0.182, 9.222, -10.49], [-4.477, 5.54, -10.525], [0.214, 5.345, -10.425], [-2.883, 5.484, -10.166], [-0.038, 1.414, -9.97], [-3.864, 10.446, -9.702], [-1.697, 5.671, -9.04], [-1.778, 9.694, -8.935], [-2.014, 1.915, -8.833], [1.862, 5.77, -8.771], [-5.851, 5.756, -8.682], [-1.918, 7.647, -7.646], [-1.886, 3.865, -7.514], [1.801, 7.706, -7.433], [1.954, 3.867, -7.42], [-5.682, 3.817, -7.405], [-0.09, 7.698, -6.114], [-3.777, 3.857, -6.089], [-3.788, 7.684, -6.146], [-7.706, 3.83, -6.143], [0.009, 3.846, -6.112], [0.0, 9.616, -4.76], [-3.846, 5.77, -4.76], [-3.846, 9.616, -4.76], [0.0, 1.923, -4.76], [0.0, 5.77, -4.76], [1.923, 5.77, -3.4], [-1.923, 1.923, -3.4], [-1.923, 5.77, -3.4], [-1.923, 9.616, -3.4], [-5.77, 5.77, -3.4], [1.923, 7.693, -2.04], [-1.923, 3.846, -2.04], [-1.923, 7.693, -2.04], [-5.77, 3.846, -2.04], [-5.77, 7.693, -2.04], [-3.846, 7.693, -0.68], [-7.693, 3.846, -0.68], [0.0, 3.846, -0.68], [0.0, 7.693, -0.68], [-3.846, 3.846, -0.68], [-3.846, 9.616, 0.68], [0.0, 1.923, 0.68], [0.0, 5.77, 0.68], [0.0, 9.616, 0.68], [-3.846, 5.77, 0.68], [-1.923, 5.77, 2.04], [-1.923, 9.616, 2.04], [-5.77, 5.77, 2.04], [1.923, 5.77, 2.04], [-1.923, 1.923, 2.04], [-1.923, 7.693, 3.4], [-5.77, 3.846, 3.4], [-5.77, 7.693, 3.4], [1.923, 7.693, 3.4], [-1.923, 3.846, 3.4], [0.0, 3.846, 4.76], [0.0, 7.693, 4.76], [-3.846, 3.846, 4.76], [-3.846, 7.693, 4.76], [-3.846, 11.539, 4.76], [-0.033, 5.756, 6.137], [0.031, 9.624, 6.124], [-3.858, 5.763, 6.129], [-3.839, 9.616, 6.102], [0.019, 1.935, 6.139], [-1.908, 9.623, 7.446], [1.921, 5.749, 7.444], [-5.756, 5.761, 7.528], [-1.892, 1.953, 7.511], [-1.969, 5.728, 7.524], [1.924, 7.674, 8.777], [-1.912, 7.71, 8.789], [-5.764, 3.804, 8.873], [-5.758, 7.72, 8.866], [-1.967, 3.834, 8.983], [0.018, 7.841, 10.064], [-3.872, 11.446, 10.166], [0.029, 3.955, 10.254], [-3.793, 7.792, 10.193], [-3.941, 3.797, 10.385], [-0.033, 1.88, 11.388], [0.194, 6.021, 11.488], [-3.818, 5.868, 11.488], [-3.634, 9.612, 11.706], [-2.052, 9.646, 12.276], [-4.374, 2.556, 12.417], [-3.082, 1.606, 12.68], [-1.798, 6.016, 12.722], [-5.847, 5.869, 12.718], [-1.523, 1.544, 13.142], [2.047, 6.19, 13.113], [2.494, 7.691, 13.667], [-4.356, 3.346, 13.882], [1.446, 3.328, 13.675], [-1.374, 5.021, 14.048], [-1.023, 2.464, 14.395], [1.301, 5.603, 14.465], [-3.336, 8.564, 14.805], [-4.951, 4.757, 14.481], [0.08, 4.093, 14.522], [-2.271, 7.289, 14.773], [-0.763, 7.97, 14.687], [-5.703, 4.458, 15.89], [-3.775, 5.801, 14.907], [0.106, 4.023, 16.29], [-0.351, 1.223, 16.541], [-4.903, 7.561, 16.501], [-2.565, 4.298, 16.592], [-2.082, 6.818, 16.566], [-1.792, 9.764, 16.508], [0.544, 6.814, 16.522], [-2.987, 1.686, 16.676], [-4.564, 10.288, 16.685], [-3.803, 5.872, 18.357], [1.658, 5.114, 18.464], [-0.686, 8.181, 18.498], [-6.791, 3.622, 18.499], [-1.418, 2.816, 18.467], [-5.314, 4.765, 18.624], [0.113, 3.974, 18.536], [-2.198, 7.043, 18.481], [-4.502, 10.097, 18.423], [-2.945, 1.644, 18.447], [-6.425, 6.251, 18.244], [-1.027, 5.45, 18.528], [-3.345, 8.579, 18.353], [2.007, 7.847, 18.58], [-4.186, 3.285, 18.411], [-5.316, 4.857, 20.347], [0.219, 3.844, 20.326], [-2.319, 7.075, 20.346], [-4.453, 10.08, 20.418], [-3.036, 1.742, 20.399], [-4.879, 7.483, 20.474], [0.522, 6.685, 20.38], [-1.823, 9.722, 20.429], [-0.316, 1.256, 20.44], [-2.604, 4.337, 20.418], [-3.781, 5.869, 22.329], [1.649, 5.145, 22.326], [-0.68, 8.185, 22.307], [-6.803, 3.618, 22.288], [-1.434, 2.823, 22.297], [-5.295, 4.765, 22.522], [0.088, 4.008, 22.392], [-2.188, 6.998, 22.338], [-4.495, 10.124, 22.376], [-2.957, 1.678, 22.335], [-6.449, 6.299, 22.444], [-1.025, 5.511, 22.01], [-3.337, 8.573, 22.433], [2.01, 7.841, 22.244], [-4.153, 3.228, 22.309]]}}, {"contact_face": "(100)", "contact_strains_percent": [0.5, 0.5], "area_angstrom2": 59.2, "formula": "O44Si80Sr10V12", "electron_barrier_eV": 0.36, "hole_barrier_eV": 0.76, "interface_energy_J_per_m2": -1.73, "k_mesh": [4, 4, 1], "largest_force_eV_per_angstrom": 0.104, "relaxation_settled": true, "thickest_mixed_layer_angstrom": 2.1, "contact_atoms": 66, "contact_atoms_over_3.6_angstrom_from_the_semiconductors": 41, "structure_from_the_learned_potential": {"lattice_angstrom": [[7.693, 0.0, 0.0], [0.0, 7.693, 0.0], [-3.533, -3.647, 39.779]], "species": ["O", "O", "O", "V", "O", "O", "V", "O", "V", "V", "O", "O", "O", "O", "O", "O", "Si", "Si", "Si", "O", "Si", "Si", "Si", "Si", "Si", "O", "Si", "Si", "Si", "Si", "Si", "Si", "Si", "Si", "Si", "Si", "Si", "Si", "Si", "Si", "Si", "Si", "Si", "Si", "Si", "Si", "Si", "Si", "Si", "Si", "Si", "Si", "Si", "Si", "Si", "Si", "Si", "Si", "Si", "Si", "Si", "Si", "Si", "Si", "Si", "Si", "Si", "Si", "Si", "Si", "Si", "Si", "Si", "Si", "Si", "Si", "Si", "Si", "Si", "Si", "Si", "Si", "Si", "Si", "Si", "Si", "Si", "Si", "Si", "Si", "Si", "Si", "Si", "Si", "O", "Si", "Si", "Si", "O", "Si", "O", "O", "O", "O", "Sr", "Sr", "O", "O", "O", "O", "V", "O", "V", "O", "V", "V", "O", "O", "Sr", "Sr", "Sr", "Sr", "O", "O", "O", "O", "V", "V", "V", "V", "O", "O", "O", "O", "O", "O", "O", "O", "Sr", "Sr", "Sr", "Sr", "O", "O", "O", "O"], "cartesian_positions_angstrom": [[5.762, 3.708, -15.93], [1.901, 7.602, -15.894], [7.585, 1.754, -15.765], [5.777, 1.914, -15.765], [3.726, 1.884, -15.719], [3.691, 5.582, -15.669], [1.917, 1.708, -15.719], [7.569, 5.708, -15.612], [5.858, 5.499, -15.546], [1.994, 5.818, -15.489], [5.504, 7.635, -14.998], [1.748, 3.668, -14.851], [5.66, 4.991, -13.771], [5.764, 2.096, -13.719], [1.928, 6.326, -13.711], [1.776, 1.452, -13.654], [5.591, 0.417, -13.429], [1.815, 3.135, -13.293], [5.749, 3.617, -12.913], [6.945, 7.546, -12.799], [2.029, 7.667, -12.797], [3.689, 3.463, -11.896], [0.061, 3.682, -11.699], [4.019, 0.165, -11.674], [0.193, 7.578, -11.445], [3.348, 4.958, -11.338], [0.073, 5.603, -10.248], [3.848, 6.035, -10.218], [0.011, 1.87, -10.197], [3.843, 1.935, -10.18], [5.81, 5.709, -8.912], [5.781, 1.93, -8.846], [1.918, 1.926, -8.825], [1.943, 5.846, -8.816], [5.767, 7.658, -7.531], [1.96, 3.878, -7.498], [5.775, 3.841, -7.479], [1.891, 0.034, -7.433], [3.858, 3.846, -6.116], [3.851, -0.007, -6.13], [0.022, 3.854, -6.134], [-0.034, 0.002, -6.111], [3.846, 5.77, -4.76], [3.846, 1.923, -4.76], [0.0, 5.77, -4.76], [0.0, 1.923, -4.76], [5.77, 1.923, -3.4], [5.77, 5.77, -3.4], [1.923, 1.923, -3.4], [1.923, 5.77, -3.4], [5.77, 3.846, -2.04], [5.77, 7.693, -2.04], [1.923, 3.846, -2.04], [1.923, 7.693, -2.04], [0.0, 0.0, -0.68], [0.0, 3.846, -0.68], [3.846, 0.0, -0.68], [3.846, 3.846, -0.68], [0.0, 1.923, 0.68], [0.0, 5.77, 0.68], [3.846, 1.923, 0.68], [3.846, 5.77, 0.68], [1.923, 5.77, 2.04], [1.923, 1.923, 2.04], [5.77, 5.77, 2.04], [5.77, 1.923, 2.04], [1.923, 7.693, 3.4], [1.923, 3.846, 3.4], [5.77, 7.693, 3.4], [5.77, 3.846, 3.4], [3.846, 3.846, 4.76], [3.846, 0.0, 4.76], [0.0, 3.846, 4.76], [0.0, 0.0, 4.76], [3.831, 5.754, 6.11], [3.845, 1.935, 6.126], [7.696, 5.763, 6.123], [7.7, 1.93, 6.129], [5.753, 5.744, 7.452], [5.771, 1.925, 7.482], [1.926, 5.738, 7.498], [1.929, 1.958, 7.506], [1.909, -0.001, 8.794], [5.694, 7.661, 8.788], [5.805, 3.852, 8.857], [1.952, 3.854, 8.947], [7.644, 7.624, 10.068], [3.788, 0.012, 10.197], [3.942, 3.884, 10.279], [7.677, 3.872, 10.3], [7.5, 1.79, 11.45], [3.921, 1.905, 11.597], [0.039, 5.859, 11.627], [3.932, 5.852, 11.63], [0.961, 1.398, 12.576], [5.794, 1.318, 12.892], [5.885, 6.463, 12.916], [1.971, 5.52, 12.964], [1.876, 3.874, 13.023], [2.184, 2.284, 13.094], [5.73, 1.944, 14.413], [5.765, 5.9, 14.455], [2.272, 5.983, 14.484], [2.512, 1.956, 14.617], [4.18, 3.946, 14.848], [4.0, 0.055, 14.974], [6.03, 3.925, 16.505], [2.163, 3.933, 16.55], [0.252, 2.003, 16.511], [0.231, 5.856, 16.52], [6.09, 5.853, 16.554], [6.008, 0.081, 16.585], [6.082, 2.002, 16.572], [4.079, 5.829, 16.579], [2.07, 5.846, 16.566], [2.088, 2.017, 16.593], [2.159, 0.086, 16.611], [4.121, 2.019, 16.657], [4.076, 0.086, 18.455], [4.102, 3.93, 18.431], [0.239, 0.09, 18.413], [0.231, 3.927, 18.41], [6.09, 2.057, 18.445], [6.051, 5.803, 18.425], [2.105, 1.995, 18.461], [2.115, 5.864, 18.431], [6.02, 2.0, 20.371], [6.018, 5.874, 20.324], [2.153, 2.027, 20.364], [2.149, 5.824, 20.316], [6.016, 0.091, 20.26], [6.02, 3.931, 20.444], [2.169, 0.085, 20.429], [2.165, 3.924, 20.276], [4.093, 2.009, 20.329], [4.092, 5.852, 20.32], [0.244, 2.011, 20.402], [0.24, 5.852, 20.347], [4.131, 0.112, 22.209], [4.12, 3.889, 22.22], [0.25, 0.122, 22.224], [0.28, 3.898, 22.253], [5.967, 1.843, 22.308], [6.005, 6.046, 22.252], [2.17, 2.175, 22.316], [2.146, 5.666, 22.232]]}, "structure_relaxed_in_r2scan": {"lattice_angstrom": [[7.693, 0.0, 0.0], [0.0, 7.693, 0.0], [-3.523, -3.648, 39.773]], "species": ["O", "O", "O", "V", "O", "O", "V", "O", "V", "V", "O", "O", "O", "O", "O", "O", "Si", "Si", "Si", "O", "Si", "Si", "Si", "Si", "Si", "O", "Si", "Si", "Si", "Si", "Si", "Si", "Si", "Si", "Si", "Si", "Si", "Si", "Si", "Si", "Si", "Si", "Si", "Si", "Si", "Si", "Si", "Si", "Si", "Si", "Si", "Si", "Si", "Si", "Si", "Si", "Si", "Si", "Si", "Si", "Si", "Si", "Si", "Si", "Si", "Si", "Si", "Si", "Si", "Si", "Si", "Si", "Si", "Si", "Si", "Si", "Si", "Si", "Si", "Si", "Si", "Si", "Si", "Si", "Si", "Si", "Si", "Si", "Si", "Si", "Si", "Si", "Si", "Si", "O", "Si", "Si", "Si", "O", "Si", "O", "O", "O", "O", "Sr", "Sr", "O", "O", "O", "O", "V", "O", "V", "O", "V", "V", "O", "O", "Sr", "Sr", "Sr", "Sr", "O", "O", "O", "O", "V", "V", "V", "V", "O", "O", "O", "O", "O", "O", "O", "O", "Sr", "Sr", "Sr", "Sr", "O", "O", "O", "O"], "cartesian_positions_angstrom": [[5.754, 3.709, -15.96], [1.893, 7.605, -15.925], [7.58, 1.76, -15.782], [5.764, 1.923, -15.792], [3.724, 1.874, -15.719], [3.687, 5.586, -15.678], [1.905, 1.705, -15.747], [7.567, 5.7, -15.63], [5.838, 5.492, -15.564], [1.976, 5.831, -15.516], [5.525, 7.631, -15.002], [1.764, 3.646, -14.859], [5.665, 4.964, -13.788], [5.789, 2.095, -13.722], [1.927, 6.346, -13.733], [1.758, 1.441, -13.647], [5.614, 0.428, -13.44], [1.815, 3.114, -13.301], [5.745, 3.603, -12.912], [6.955, 7.534, -12.802], [2.026, 7.668, -12.796], [3.682, 3.473, -11.905], [0.069, 3.695, -11.712], [4.03, 0.163, -11.696], [0.19, 7.577, -11.439], [3.353, 4.971, -11.364], [0.074, 5.602, -10.245], [3.854, 6.038, -10.233], [0.003, 1.874, -10.206], [3.834, 1.936, -10.198], [5.803, 5.701, -8.921], [5.77, 1.937, -8.856], [1.916, 1.91, -8.838], [1.952, 5.846, -8.821], [5.767, 7.661, -7.544], [1.964, 3.869, -7.51], [5.772, 3.84, -7.479], [1.888, 0.029, -7.433], [3.856, 3.844, -6.116], [3.855, -0.007, -6.136], [0.024, 3.852, -6.14], [-0.04, 0.003, -6.113], [3.846, 5.77, -4.76], [3.846, 1.923, -4.76], [0.0, 5.77, -4.76], [0.0, 1.923, -4.76], [5.77, 1.923, -3.4], [5.77, 5.77, -3.4], [1.923, 1.923, -3.4], [1.923, 5.77, -3.4], [5.77, 3.846, -2.04], [5.77, 7.693, -2.04], [1.923, 3.846, -2.04], [1.923, 7.693, -2.04], [0.0, 0.0, -0.68], [0.0, 3.846, -0.68], [3.846, 0.0, -0.68], [3.846, 3.846, -0.68], [0.0, 1.923, 0.68], [0.0, 5.77, 0.68], [3.846, 1.923, 0.68], [3.846, 5.77, 0.68], [1.923, 5.77, 2.04], [1.923, 1.923, 2.04], [5.77, 5.77, 2.04], [5.77, 1.923, 2.04], [1.923, 7.693, 3.4], [1.923, 3.846, 3.4], [5.77, 7.693, 3.4], [5.77, 3.846, 3.4], [3.846, 3.846, 4.76], [3.846, 0.0, 4.76], [0.0, 3.846, 4.76], [0.0, 0.0, 4.76], [3.833, 5.753, 6.115], [3.846, 1.936, 6.132], [7.696, 5.765, 6.129], [7.701, 1.931, 6.135], [5.752, 5.744, 7.464], [5.772, 1.93, 7.495], [1.928, 5.735, 7.503], [1.931, 1.966, 7.515], [1.916, -0.001, 8.798], [5.693, 7.665, 8.802], [5.809, 3.853, 8.874], [1.95, 3.859, 8.964], [7.65, 7.63, 10.07], [3.788, 0.018, 10.213], [3.941, 3.89, 10.296], [7.682, 3.867, 10.33], [7.499, 1.78, 11.467], [3.921, 1.916, 11.606], [0.036, 5.874, 11.638], [3.938, 5.858, 11.65], [0.947, 1.403, 12.607], [5.782, 1.307, 12.912], [5.884, 6.48, 12.943], [1.973, 5.524, 12.974], [1.867, 3.879, 13.048], [2.178, 2.288, 13.106], [5.74, 1.932, 14.428], [5.776, 5.913, 14.479], [2.271, 5.989, 14.497], [2.515, 1.958, 14.629], [4.184, 3.943, 14.858], [4.002, 0.06, 14.998], [6.03, 3.922, 16.503], [2.166, 3.935, 16.561], [0.254, 2.005, 16.526], [0.232, 5.857, 16.532], [6.091, 5.855, 16.567], [6.004, 0.086, 16.609], [6.092, 2.005, 16.59], [4.079, 5.83, 16.584], [2.064, 5.848, 16.578], [2.088, 2.016, 16.612], [2.158, 0.092, 16.621], [4.117, 2.023, 16.664], [4.079, 0.09, 18.458], [4.099, 3.928, 18.429], [0.237, 0.093, 18.402], [0.238, 3.928, 18.4], [6.094, 2.07, 18.443], [6.053, 5.79, 18.413], [2.105, 1.992, 18.46], [2.116, 5.875, 18.418], [6.023, 2.009, 20.361], [6.02, 5.873, 20.313], [2.153, 2.021, 20.357], [2.148, 5.827, 20.307], [6.016, 0.09, 20.243], [6.021, 3.936, 20.448], [2.168, 0.083, 20.429], [2.163, 3.928, 20.258], [4.092, 2.013, 20.34], [4.091, 5.852, 20.322], [0.244, 2.01, 20.406], [0.241, 5.855, 20.339], [4.134, 0.118, 22.19], [4.111, 3.887, 22.207], [0.245, 0.126, 22.211], [0.284, 3.894, 22.237], [5.972, 1.843, 22.317], [6.015, 6.051, 22.251], [2.168, 2.176, 22.322], [2.143, 5.666, 22.226]]}}], "notes_on_the_results": {"notes": ["in all of its cells the two crystals have mixed, so the interface isn't abrupt: the barrier there is that of the mixed layer found, and not of the contact's own crystal and face, and the interface energy includes the heat of that reaction, as far as this thin cell and short search let it go", "the search could add or remove atoms at the chemical potentials given, as if from a reservoir, and the interface energy includes what that gained; had the two crystals been their only source, with pure elements left over, the same cells would give 3.12 J/m², or less if those elements reacted in turn"]}, "run_times": ["structure search with the learned potential PET-MAD, 3 runs (145 to 176 atoms): 688 to 1,411 s each on 16 vCPUs (AMD EPYC, Intel Xeon).", "r²SCAN relaxation in our DFT code, 2 runs (146 to 176 atoms): 125 to 266 s each on 16 vCPUs (AMD EPYC).", "r²SCAN single point in our DFT code (176 atoms): 662 s on 16 vCPUs (AMD EPYC).", "r²SCAN single point in our DFT code (146 atoms): 162 s on 16 vCPUs (AMD EPYC)."]}